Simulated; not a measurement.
{"formula": "Ba8RhPt3", "space_group": "R-3m", "property": "optical response and colour of a metal", "method": {"name": "r²SCAN+rVV10", "program": "dft", "known_error": "In our tests on 21 metals, its reflectance near 633 nm missed the measured one by 4 percentage points in the median, but by 19 to 28 in copper, TiN and AuAl₂, and in an earlier test by 38 in VN."}, "notes": ["The spectrum is that of independent particles, without local fields or spin–orbit coupling. The free electrons' damping isn't calculated, but taken as 0.1 eV. The transitions between bands are smeared by 0.1 eV, and their lifetimes, which would smooth peaks and dips, are left out.", "A reflectance is a flat surface's at normal incidence, and the colour is that of its mirror reflection in daylight. They and ε are means over polarisations. The film is free-standing and has that mean ε, and the sunlight is AM1.5G. The sphere is far smaller than the wavelength, and a value for a range is a mean over photon energy. The dip is the lowest clear local minimum from 390 to 750 nm, and its place is only rough.", "Local fields would change ε most for light polarised perpendicular to its layers.", "The lowest plasmon is taken as the first energy at which ε₁ rises through zero with an ε₂ under 2, or under 5 if that zero is sharp. The strongest peak of energy loss can lie far higher."], "structure": {"cell": {"a": 9.088, "c": 21.904}, "sites": [["Ba", "6c", 0, 0, 0.258], ["Ba", "18h", 0.1635, 0.8365, 0.0751], ["Rh", "3a", 0, 0, 0], ["Pt", "9e", 0.5, 0, 0]], "relaxed_in": "r²SCAN+rVV10", "starting_structure": "a calculated one from the Alexandria database"}, "values": {"unscreened_plasma_energy_of_free_electrons_eV": 2.48, "least_unscreened_plasma_energy_over_polarisations_eV": 2.3, "polarisation_of_plasmon_and_onset": "across c", "lowest_plasmon_eV": 6.53, "interband_onset_eV": null, "reflectance_percent": {"450 nm": 28, "550 nm": 40, "633 nm": 37, "650 nm": 37}, "permittivity_at_633_nm": {"ε1": 1.4, "ε2": 8.7}, "dip_in_reflectance": {"wavelength_nm": 420, "reflectance_percent": 26}, "interband_ε2": {"0.5 eV": 33, "0.75 eV": 23, "1 eV": 15, "1.25 eV": 11, "1.5 eV": 10, "2 eV": 8.7, "3 eV": 5.4, "5 eV": 3.9}, "colour_CIELAB": {"L*": 68, "a*": -7, "b*": 13, "C*": 14}, "sunlight_absorbed_by_an_opaque_piece_percent": 57, "daylight_through_a_10_nm_film_percent": 46, "width_of_hyperbolic_range_eV": 0.0, "absorption_of_a_small_sphere_in_water_um2_per_um3": {"400 to 700 nm": 27, "700 to 1350 nm": 12}, "mean_interband_ε2_from_800_to_2500_nm": 17}, "ground_state": {"method": "r²SCAN+rVV10", "program": "dft", "energy_above_hull_meV_per_atom": 2, "magnetic_order": "none"}, "notes_on_the_results": {"notes": ["The free electrons' plasma energy is 2.48 eV (2.6 across c and 2.3 along c). The plasmon is given for light polarised across c, where the crystal conducts best. That polarisation's ε₁ first rises through zero at 1.33 eV, but with an ε₂ of 11 that is too damped to count as a plasmon. The lowest zero that is sharp, or has little loss, is the plasmon at 6.53 eV. By axis, the lowest plasmons are: 6.53 eV (a zero at 1.33 eV is too damped) across c and 6.86 eV (a zero at 1.75 eV is too damped) along c.", "Up to 8 eV, the mean ε₂ of the transitions between bands has a local peak of 6.7 at 3.4 eV. For light polarised across c, the ε₂ of the transitions between bands is already over 1 at 0.3 eV, the lowest energy that is looked at, so no onset is given. A clear window, in which it stays under 1 just above the plasmon, is looked for only where the plasmon lies under 5 eV.", "At 633 nm, depending on the polarisation, it reflects 36% across c and 39% along c, a contrast of 2 points by the unrounded values.", "Between 0.5 and 5 eV, a small sphere of it in water absorbs with its most prominent peak at 4.97 eV, where its cross-section for each volume is 108 μm² per μm³ and ε is −2.0 + 2.9i for the polarisation that absorbs most. The sphere's plasmon needs ε₁ near −3.5 and a small ε₂.", "From 1.33 eV to 1.75 eV, ε₁ is negative for one polarisation and positive for another, and that is the widest of several such stretches. But to count as hyperbolic it has to be larger in size than ε₂ in both, and no such range is 0.05 eV wide. Within that stretch it comes nearest at 1.61 eV, where ε is 0.92 + 9.9i across c and −0.85 + 9.1i along c."]}, "run_times": {"this_property": ["r²SCAN+rVV10 single point with independent-particle optics (12 atoms, 5×5×5 k-mesh, 272 bands, k·p interpolation between the k-points): 1.9 min on 4 vCPUs (AMD EPYC)."]}}